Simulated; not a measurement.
{"formula": "Rb2NdYS4", "space_group": "P2/m", "property": "band gap", "method": {"name": "HSE06, without phonons or spin–orbit coupling", "program": "our DFT code", "known_error": "In our tests on six semiconductors with 4f electrons in the core, HSE06's gap was narrower than the measured one, mostly an edge of absorption, by 0.35 eV on average and by up to 0.6."}, "notes": ["Real 4f levels can lie within the gap, and absorb light below it.", "The remaining notes are on the crystal's structure and ground state.", "Nd is calculated as trivalent, with its 4f electrons held in the core, so their moment and levels are left out. Its PAW file is pslibrary's, regenerated with an added f projector that was set by agreement with VASP."], "structure": {"cell": {"a": 7.138, "b": 4.12, "c": 7.983, "beta": 107.33}, "sites": [["Rb", "1a", 0, 0, 0], ["Rb", "1e", 0.5, 0.5, 0], ["Nd", "1f", 0, 0.5, 0.5], ["Y", "1g", 0.5, 0, 0.5], ["S", "2m", 0.2405, 0, 0.6986], ["S", "2n", 0.2755, 0.5, 0.3046]], "relaxed_in": "r²SCAN+rVV10", "starting_structure": "a calculated one from the Alexandria database"}, "values": {"band_gap_eV": 3.16, "gap_type": "direct", "valence_top_at": "Γ", "conduction_bottom_at": "Γ", "least_direct_gap_eV": 3.16}, "ground_state": {"method": "r²SCAN+rVV10", "program": "our DFT code", "energy_above_hull_meV_per_atom": 5, "band_gap_eV": 2.56, "magnetic_order_without_4f_moments": "none"}, "run_times": {"this_property": ["Our DFT code, HSE06 single point with band energies (8 atoms, 50 k-points, bands at 6 k-points): 99 s on 16 vCPUs (Intel Xeon)."]}}